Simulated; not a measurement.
{"subject": "InAs with Mg on 3.12% of the In sites (5.6×10²⁰ cm⁻³)", "series": ["Dopants on 3.12% of the In sites of InAs (5.6×10²⁰ cm⁻³)", "Mg on In in InAs"], "host": {"name": "InAs", "space_group": "F-43m", "conventional_vectors_ang": {"a": [6.082, 0.0, 0.0], "b": [0.0, 6.082, 0.0], "c": [0.0, 0.0, 6.082]}, "about": "Its lattice was relaxed beforehand in our DFT code, with r²SCAN+rVV10.", "conduction_edge_at": "Γ", "valence_edge_at": "Γ"}, "cell": {"about": "One neutral dopant in a periodic cell with the undoped lattice, so the dopants form an ordered array, all of them substitutional, with no pairs, clusters or compensating defects. It doesn't show whether so much can be dissolved, or how much of it would be active in a real sample. In particular, one neutral dopant can't form a negative DX centre by taking another's electron.", "formula": "In31As32Mg", "nearest_dopants_apart_ang": 12.2, "vectors_ang": [[12.165, 0.0, 0.0], [0.0, 12.165, 0.0], [0.0, 0.0, 12.165]]}, "structure": {"method": "r²SCAN in VASP 6.6.1 (our patched build), on a k-mesh of 3×3×3, through Γ, with our own optimiser. PBEsol first relaxed 6 starts with no symmetry in a cell of 64 atoms: the dopant on its site, with its neighbours moved out or in, with a bond broken in either of two ways, and shaken. r²SCAN then relaxed the lowest few there, each with the symmetry that it nearly had, and the best once more with no symmetry and a bond stretched. A form with less symmetry is taken only if it's lower by about 0.03 eV. In r²SCAN, a dopant whose valence differs from the replaced atom's began with a moment, and unless one is given lost it, or was lower without it. A hybrid's own relaxation, which wasn't run, might trap a carrier that this leaves free.", "site": "In site, beside 4 As", "point_group": "-43m", "keeps_the_site's_symmetry": true, "dopant's_move_ang": 0.0, "bonds_ang": ["As 2.585", "As 2.585", "As 2.585", "As 2.585"], "the_replaced_atom's_bonds_ang": ["As 2.634", "As 2.634", "As 2.634", "As 2.634"], "atoms_near_the_dopant_ang": ["Mg 0.000 0.000 0.000", "As 1.492 1.492 1.492", "As 1.492 -1.492 -1.492", "As -1.492 1.492 -1.492", "As -1.492 -1.492 1.492"]}, "lattice_strain": {"method": "r²SCAN in VASP 6.6.1 (our patched build): the doped cell's stress, less the undoped cell's and corrected for the plane waves' cutoff and the forces left on its atoms, over the host's stiffness. This is the strain that would free the cell, to first order, averaged over the dopant's orientations. It includes the free carriers' own effect. The bands below are at the undoped lattice, and the gap's further change is the undoped host's under this strain, in r²SCAN.", "known_error": "Against measured lattices, for 17 dopants in Si, Ge, diamond, GaAs, GaSb and two oxides, the median error in the strain over the dopants' density was 0.25 Å³, or 9%, with every sign right, which passed our check. In those oxides, Nb's in SrTiO₃ was 1% too large, and Sn's in In₂O₃ 37% too small. It has no layered host.", "mean_linear_strain_percent": -0.089, "linear_strain_over_the_dopants'_density_ang3": -1.61, "gap's_further_change_eV": 0.015}, "bands": {"method": "Each method is a self-consistent run in VASP 6.6.1 (our patched build) on the structure above, with a Gaussian smearing of 0.08 eV and no spin–orbit coupling. Our own script unfolds its orbitals by projecting them on the host's Bloch states. A doped cell's band edge is where most of the weight of the host's edge state has gone, so the dopant's own states may lie in the gap beyond it. Where the dopant splits degenerate states, an edge or valley is the mean of those that fold onto one k-point of the cell. Changes are from the same cell with no dopant, and an edge's own shift is against the mean potential at the cores of the host's atoms beyond the dopant's neighbours. A share on an atom is that of the weight within all the atoms' spheres. Carriers count as free where over half of their orbital (or 35%, if that gives a whole number of them) lies on the host's few states nearest the edge, or nearly all on its nearest dozen, and the edge itself holds some. Two filled orbitals that share one such state evenly count as one. The plane waves reach 330 eV, with the PAW files As_GW, In_d_GW and Mg_GW. The undoped host's Fermi surface for that many carriers comes from fine k-meshes of its primitive cell, in the same method, at 0 K, and gives the rigid bands' values. The unfolded band's shift and slope at 4 pairs of k-points then give the values with the dopant, and those with the same carriers in a uniform background in its place. Those points lie away from the array's Bragg planes, on HSE06's surface for the nearest of 0.5, 1, 2 or 3 carriers in the cell. An ordered array also slows an orbital just by mixing in the host's states that it folds nearby, as a random alloy wouldn't. So the slope is divided by that which the same mixture of up to 14 of the nearest would have in the rigid bands. The Fermi level and the edges keep the array's repulsion between those states, except among nearly level ones, whose mean is taken. The optical mass is ne²/ε₀ωp², with ωp unscreened, so a measured plasma edge lies lower by about √ε∞. It has no enhancement by phonons. None of these functionals has the carriers' dynamical screening, which narrows a real doped crystal's gap, and only the hybrid has part of their exchange. The absorption edge is the lowest vertical transition that the carriers don't block, whether or not it's allowed, with no excitons or band tails. The band that holds no carriers is taken to shift as its edge does. The array folds host states near the valence edge onto each other, and the dopant's self-consistent potential mixes them. The scattering potential is the root-mean-square matrix element between those that first become nearly level, about 0.24 eV from the edge and 0.52 Å⁻¹ apart, times the cell's volume. Where a second band is nearly level at the same wavevector, the mean includes the element with it too, which may be zero by symmetry. In the Born approximation the rate of scattering between them goes as its square. It isn't a mobility, and says nothing of scattering between other states. It's left out where the dopant mixes them strongly with further levels.", "known_error": "The masses missed our check against measured plasma energies: for 10 pairs of host and dopant, HSE06's median error was 32%, and the meta-GGAs' 19 to 34%. In HSE06, Mo in In₂O₃ got no mass, and counts as a miss. P in Ge was within 1%, Sn in In₂O₃ about 10% too light, C in GaAs 45% too heavy, and Nb in SrTiO₃ 65% too light. Two labs' masses for Al in ZnO themselves differ by a factor of 1.8. The rise of the absorption edge, or of the Fermi level over the valence edge, missed our check: for 10 donors in oxides and GaN, HSE06's was always above the measured one, by a median of 0.24 eV, or 82%, and the meta-GGAs' by 0.23 to 0.29 eV. It had the right order in 39 of the 41 pairs of one lab's samples that differ by over 0.05 eV. The gap's narrowing by carriers missed our check: for Si in β-Ga₂O₃ and Zn in GaAs, HSE06 gave only about 12% of that inferred from measurements, and the meta-GGAs about 5%. In our tests on F in ZnO and Al in Si, a cutoff of 620 eV with finer grids moved the meta-GGAs' change of gap, Fermi level and mass by at most 1%. For Al in 54 atoms of Si, a finer k-mesh moved HSE06's by 3%, 1% and under 1%. The array's shape matters. For 147 dopants in two shapes of cell, scaled to one concentration, r²SCAN's change of gap differed by a median of 0.012 eV (28% of it), and for one in ten by over 0.04 eV, or more than its own size. Between two shapes of cell, for 120 donors and acceptors in r²SCAN, the dopant's effect on the Fermi level differed by a median of 0.006 eV (2% of its depth), and for one in ten by over 0.04 eV (9%). Its effect on the mass differed by under 4% of the mass for nine in ten. ", "HSE06, a screened hybrid": {"k_mesh": "2×2×2, shifted off Γ", "spin": "It was run without spin.", "outcome": "Each dopant gives 1 free hole to the host's valence band, or 5.6×10²⁰ cm⁻³.", "undoped_gap_eV": 0.381, "gap_change_eV": 0.054, "conduction_edge": {"shift_eV": 0.098, "weight_kept_percent": 98, "on_the_dopant_percent": 0.4}, "valence_edge": {"shift_eV": 0.044, "weight_kept_percent": 99, "on_the_dopant_percent": 0.2}, "free_holes": {"with_the_dopant": {"fermi_level_below_the_valence_edge_eV": 0.187, "fermi_level_below_the_conduction_edge_eV": 0.622, "absorption_edge's_rise_eV": 0.415, "optical_mass_in_electron_masses": 0.451, "unscreened_plasma_energy_eV": 1.3}, "undoped_in_a_uniform_background": {"gap_change_eV": -0.008, "fermi_level_below_the_valence_edge_eV": 0.193, "absorption_edge's_rise_eV": 0.359, "optical_mass_in_electron_masses": 0.44, "unscreened_plasma_energy_eV": 1.32}, "undoped_with_rigid_bands": {"fermi_level_below_the_valence_edge_eV": 0.19, "absorption_edge's_rise_eV": 0.364, "optical_mass_in_electron_masses": 0.442, "unscreened_plasma_energy_eV": 1.32, "states_at_the_fermi_level_per_eV_cm3": 4.5e+21}}, "band_at_the_fermi_surface": {"slope_over_the_undoped_band's": 0.98, "at_each_pair_of_k_points": [0.99, 0.98, 0.98, 0.98], "with_only_the_seven_nearest_put_down_to_the_array": 0.98, "with_the_array's_own_slowing": 0.98, "weight_kept_percent": 99, "on_the_dopant_percent": 0.3, "on_the_replaced_atom_when_undoped_percent": 0.8}, "scattering_potential_for_holes_eV_ang3": 15.0}, "r²SCAN, a meta-GGA": {"k_mesh": "6×6×6, shifted off Γ", "spin": "It was run without spin.", "outcome": "Each dopant gives 1 free hole to the host's valence band, or 5.6×10²⁰ cm⁻³.", "gap_change_eV": 0.075, "conduction_edge": {"shift_eV": 0.101, "weight_kept_percent": 97, "on_the_dopant_percent": 0.4}, "valence_edge": {"shift_eV": 0.026, "weight_kept_percent": 99, "on_the_dopant_percent": 0.2}, "free_holes": {"with_the_dopant": {"fermi_level_below_the_valence_edge_eV": 0.175, "fermi_level_below_the_conduction_edge_eV": 0.378, "absorption_edge's_rise_eV": 0.422, "optical_mass_in_electron_masses": 0.478, "unscreened_plasma_energy_eV": 1.27}, "undoped_in_a_uniform_background": {"gap_change_eV": 0.01, "fermi_level_below_the_valence_edge_eV": 0.181, "absorption_edge's_rise_eV": 0.364, "optical_mass_in_electron_masses": 0.466, "unscreened_plasma_energy_eV": 1.28}, "undoped_with_rigid_bands": {"fermi_level_below_the_valence_edge_eV": 0.182, "absorption_edge's_rise_eV": 0.354, "optical_mass_in_electron_masses": 0.463, "unscreened_plasma_energy_eV": 1.29, "states_at_the_fermi_level_per_eV_cm3": 4.7e+21}, "rigid_bands'_change_with_spin_orbit_coupling": {"fermi_level's_depth_eV": 0.095, "optical_mass_percent": 25}}, "band_at_the_fermi_surface": {"slope_over_the_undoped_band's": 0.97, "at_each_pair_of_k_points": [0.97, 0.97, 0.97, 0.97], "with_only_the_seven_nearest_put_down_to_the_array": 0.97, "with_the_array's_own_slowing": 0.96, "weight_kept_percent": 99, "on_the_dopant_percent": 0.3, "on_the_replaced_atom_when_undoped_percent": 0.8}, "scattering_potential_for_holes_eV_ang3": 15.0}, "TASK, a meta-GGA made for band gaps": {"k_mesh": "6×6×6, shifted off Γ", "spin": "It was run without spin.", "outcome": "Each dopant gives 1 free hole to the host's valence band, or 5.6×10²⁰ cm⁻³.", "gap_change_eV": 0.087, "conduction_edge": {"shift_eV": 0.114, "weight_kept_percent": 97, "on_the_dopant_percent": 0.3}, "valence_edge": {"shift_eV": 0.027, "weight_kept_percent": 99, "on_the_dopant_percent": 0.2}, "free_holes": {"with_the_dopant": {"fermi_level_below_the_valence_edge_eV": 0.18, "fermi_level_below_the_conduction_edge_eV": 0.921, "absorption_edge's_rise_eV": 0.431, "optical_mass_in_electron_masses": 0.467, "unscreened_plasma_energy_eV": 1.28}, "undoped_in_a_uniform_background": {"gap_change_eV": 0.012, "fermi_level_below_the_valence_edge_eV": 0.187, "absorption_edge's_rise_eV": 0.362, "optical_mass_in_electron_masses": 0.454, "unscreened_plasma_energy_eV": 1.3}, "undoped_with_rigid_bands": {"fermi_level_below_the_valence_edge_eV": 0.188, "absorption_edge's_rise_eV": 0.351, "optical_mass_in_electron_masses": 0.451, "unscreened_plasma_energy_eV": 1.3, "states_at_the_fermi_level_per_eV_cm3": 4.5e+21}}, "band_at_the_fermi_surface": {"slope_over_the_undoped_band's": 0.97, "at_each_pair_of_k_points": [0.97, 0.96, 0.97, 0.97], "with_only_the_seven_nearest_put_down_to_the_array": 0.97, "with_the_array's_own_slowing": 0.96, "weight_kept_percent": 99, "on_the_dopant_percent": 0.3, "on_the_replaced_atom_when_undoped_percent": 0.8}, "scattering_potential_for_holes_eV_ang3": 15.0}, "LAK, a meta-GGA made for gaps and bonding": {"k_mesh": "6×6×6, shifted off Γ", "spin": "It was run without spin.", "outcome": "Each dopant gives 1 free hole to the host's valence band, or 5.6×10²⁰ cm⁻³.", "gap_change_eV": 0.063, "conduction_edge": {"shift_eV": 0.093, "weight_kept_percent": 98, "on_the_dopant_percent": 0.4}, "valence_edge": {"shift_eV": 0.031, "weight_kept_percent": 99, "on_the_dopant_percent": 0.2}, "free_holes": {"with_the_dopant": {"fermi_level_below_the_valence_edge_eV": 0.169, "fermi_level_below_the_conduction_edge_eV": 0.82, "absorption_edge's_rise_eV": 0.387, "optical_mass_in_electron_masses": 0.495, "unscreened_plasma_energy_eV": 1.24}, "undoped_in_a_uniform_background": {"gap_change_eV": 0.005, "fermi_level_below_the_valence_edge_eV": 0.175, "absorption_edge's_rise_eV": 0.335, "optical_mass_in_electron_masses": 0.483, "unscreened_plasma_energy_eV": 1.26}, "undoped_with_rigid_bands": {"fermi_level_below_the_valence_edge_eV": 0.176, "absorption_edge's_rise_eV": 0.331, "optical_mass_in_electron_masses": 0.481, "unscreened_plasma_energy_eV": 1.26, "states_at_the_fermi_level_per_eV_cm3": 4.9e+21}}, "band_at_the_fermi_surface": {"slope_over_the_undoped_band's": 0.97, "at_each_pair_of_k_points": [0.97, 0.97, 0.97, 0.97], "with_only_the_seven_nearest_put_down_to_the_array": 0.97, "with_the_array's_own_slowing": 0.97, "weight_kept_percent": 99, "on_the_dopant_percent": 0.3, "on_the_replaced_atom_when_undoped_percent": 0.8}, "scattering_potential_for_holes_eV_ang3": 14.0}}, "run_times": ["PBEsol relaxation of a doped cell in VASP, 6 runs (64 atoms): 181 to 436 s each on 8 vCPUs (AMD EPYC).", "r²SCAN relaxation of a doped cell in VASP, 2 runs (64 atoms): 539 to 3,734 s each on 32 vCPUs (AMD EPYC).", "r²SCAN bands of the doped cell in VASP (64 atoms): 1,190 s on 32 vCPUs (Intel Xeon).", "r²SCAN stress of the doped cell in VASP (64 atoms): 1,275 s on 32 vCPUs (AMD EPYC).", "r²SCAN stress of the undoped cell in VASP (64 atoms): 1,193 s on 32 vCPUs (AMD EPYC).", "r²SCAN bands of the undoped cell in VASP (64 atoms): 1,081 s on 32 vCPUs (AMD EPYC).", "r²SCAN bands of the undoped cell with carriers in a uniform background in VASP (64 atoms): 1,328 s on 32 vCPUs (AMD EPYC).", "TASK bands of the doped cell in VASP (64 atoms): 1,472 s on 32 vCPUs (AMD EPYC).", "TASK bands of the undoped cell in VASP (64 atoms): 1,298 s on 32 vCPUs (AMD EPYC).", "TASK bands of the undoped cell with carriers in a uniform background in VASP (64 atoms): 1,175 s on 32 vCPUs (AMD EPYC).", "LAK bands of the doped cell in VASP (64 atoms): 1,133 s on 32 vCPUs (AMD EPYC).", "LAK bands of the undoped cell in VASP (64 atoms): 1,475 s on 32 vCPUs (AMD EPYC).", "LAK bands of the undoped cell with carriers in a uniform background in VASP (64 atoms): 1,280 s on 32 vCPUs (AMD EPYC).", "HSE06 bands of the doped cell in VASP (64 atoms): 7,392 s on 32 vCPUs (AMD EPYC).", "HSE06 bands of the undoped cell in VASP (64 atoms): 7,566 s on 32 vCPUs (AMD EPYC).", "HSE06 bands of the undoped cell with carriers in a uniform background in VASP (64 atoms): 8,562 s on 32 vCPUs (AMD EPYC)."]}